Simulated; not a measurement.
{"formula": "C11H8BrNO3", "space_group": "P-1", "property": "orbital make-up of the electronic states", "method": {"name": "r²SCAN+rVV10, with Löwdin's projections of the states", "program": "our DFT code", "known_error": "In our tests on 61 crystals, our DFT code and VASP agreed within 0.05 eV on a centre and 1 point on a share nine times in ten, but another choice of orbitals often changes a share by 10 to 60% of itself, and typically moves a centre by 0.1 eV, or by 0.3 for an early metal's d and 0.7 for a metal's p."}, "notes": ["Our DFT code projects the states on free atoms' orbitals, made orthogonal by Löwdin's method, and our own script averages over energy, so counts and shares are approximate.", "A shell's centre is the mean energy of the middle 80% of its filled states, over all its element's atoms, and its marks are the means around their 10% and 90% points. Its count includes its share of the bonds, so a formally empty shell has one too.", "What a shell has below the lowest energy that is counted, as in the 2s bands of N, O and F, is left out, so its count can be short.", "Energies are from the valence-band top, and states are counted down to −12 eV. A shell may have gaps between its marks, so its centre is a mean and needn't be a level. Weight in a distant band can pull a mark far out, and the centre too.", "The shares of the highest filled and the lowest empty state are means over any states that are degenerate with them. Those within 0.3 eV can differ, since a flatter band nearby can outweigh that state.", "The rest of the states lies in shells that aren't named, such as most elements' outer s, or in no orbital, as between the atoms.", "These states are calculated without spin–orbit coupling, which would split Br 4p."], "caution": "The crystal's structure or ground state is in some doubt; see the notes after the results.", "structure": {"cell": {"a": 4.003, "b": 11.311, "c": 11.329, "alpha": 93.24, "beta": 95.74, "gamma": 90.49}, "sites": [["C", "2i", 0.025, 0.0828, 0.2111], ["C", "2i", 0.027, 0.5917, 0.751], ["C", "2i", 0.046, 0.2016, 0.1899], ["C", "2i", 0.0743, 0.7067, 0.7315], ["C", "2i", 0.1426, 0.9682, 0.6916], ["C", "2i", 0.1446, 0.4452, 0.1483], ["C", "2i", 0.1874, 0.9981, 0.1405], ["C", "2i", 0.2081, 0.2363, 0.0882], ["C", "2i", 0.229, 0.1525, 0.6044], ["C", "2i", 0.2543, 0.351, 0.0676], ["C", "2i", 0.3662, 0.2614, 0.6768], ["H", "2i", -0.0385, 0.8245, 0.4659], ["H", "2i", 0.111, 0.5223, 0.6915], ["H", "2i", 0.1736, 0.3096, 0.7203], ["H", "2i", 0.1999, 0.7322, 0.6566], ["H", "2i", 0.2978, 0.1676, 0.0291], ["H", "2i", 0.3812, 0.3775, -0.0073], ["H", "2i", 0.4244, 0.101, 0.5663], ["H", "2i", 0.4226, 0.7566, 0.2591], ["O", "2i", 0.062, 0.0823, 0.6844], ["O", "2i", 0.198, 0.5507, 0.1341], ["O", "2i", 0.329, 0.9162, 0.6291], ["N", "2i", 0.3298, 0.9267, 0.0889], ["Br", "2i", 0.4693, 0.6316, 0.435]], "relaxed_in": "r²SCAN+rVV10", "starting_structure": "a measured one from the Crystallography Open Database"}, "values": {"filled_shells": {"C 2p": {"electrons_per_atom": 2.6, "centre_eV": -4.92, "lower_mark_eV": -9.2, "upper_mark_eV": -1.3}, "H 1s": {"electrons_per_atom": 0.7, "centre_eV": -5.43, "lower_mark_eV": -9.7, "upper_mark_eV": -2.5}, "O 2p": {"electrons_per_atom": 4.5, "centre_eV": -3.66, "lower_mark_eV": -7.5, "upper_mark_eV": -0.5}, "N 2p": {"electrons_per_atom": 3.5, "centre_eV": -3.1, "lower_mark_eV": -4.3, "upper_mark_eV": -1.5}, "Br 4p": {"electrons_per_atom": 5.1, "centre_eV": -1.64, "lower_mark_eV": -4.4, "upper_mark_eV": -0.7}}, "shares_within_0.3_eV_of_the_valence_band_top_percent": {"O 2p": 68, "C 2p": 21, "H 1s": 4, "Br 4p": 3, "the rest": 4}, "shares_within_0.3_eV_of_the_conduction_band_bottom_percent": {"C 2p": 68, "O 2p": 22, "N 2p": 8, "the rest": 2}, "shares_of_the_highest_filled_state_percent": {"O 2p": 65, "C 2p": 21, "Br 4p": 6, "H 1s": 4, "the rest": 3}, "shares_of_the_lowest_empty_state_percent": {"C 2p": 67, "O 2p": 21, "N 2p": 10, "the rest": 2}}, "ground_state": {"method": "r²SCAN+rVV10", "program": "our DFT code", "energy_above_hull_meV_per_atom": 356, "magnetic_order": "none"}, "notes_on_the_results": {"notes": ["The remaining notes are on the crystal's structure and ground state.", "In our tests on crystals of molecules, so narrow a gap in r²SCAN+rVV10 was typically 25 to 40% narrower than HSE06's, which may itself be too narrow."]}, "run_times": {"this_property": ["Our DFT code, r²SCAN+rVV10 single point with density of states (48 atoms, 63 k-points, 350-point k-mesh for the density of states): 98 s on 16 vCPUs (AMD EPYC)."]}}